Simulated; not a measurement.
{"formula": "V3O2(BO3)", "space_group": "P2_12_12", "property": "relaxed structure and formation energy", "method": {"name": "r²SCAN+U (U = 1 eV on V)", "program": "dft", "known_error": "On oxides and halides with a U in our tests, it missed measured formation enthalpies by 0.03 eV per atom and volumes by 1% on average. Its competing phases and elements may have used any of our builds. Put on one zero, their energies agreed within 0.13 meV per atom in nine of ten, but about one magnetic run in fifty ended in another state."}, "notes": ["A learned potential took the relaxation's first steps, and DFT finished it. No distortion of lower symmetry was looked for, except any that an order of spins or orbitals brings, so the crystal may be unstable against one.", "The hull is built from a list of measured and predicted phases of these elements, in the same method. Most of those were relaxed by a learned potential and then loosely by DFT, which in a few left the potential's cell as it was.", "The energies of the metals with a U, and of O₂, F₂ and Cl₂, each have a shift that is fitted to measured formation enthalpies.", "A label such as V1 counts that element's sites, in the structure's order.", "The formation energy is relative to V's fitted energy, α-rhombohedral B and O₂'s fitted energy.", "Its gap is called direct or indirect in the zone of the magnetic cell, which is twice as large as the crystal's primitive cell and folds its bands.", "In our tests on oxides, the gap in r²SCAN with a U missed measured ones by 0.5 eV on average, and was about as often too wide as too narrow.", "r²SCAN+U can choose the wrong magnetic order, or give one to a crystal that really has none."], "caution": "Some of these results are doubtful; see the notes after them.", "structure": {"cell": {"a": 9.474, "b": 12.498, "c": 3.005}, "sites": [["V", "2a", 0, 0, 0.0171], ["V", "2b", 0, 0.5, 0.46], ["V", "4c", 0.0012, 0.7806, 0.4871], ["V", "4c", 0.2432, 0.6119, 0.986], ["B", "4c", 0.2259, 0.3601, 0.9882], ["O", "4c", 0.114, 0.641, 0.4892], ["O", "4c", 0.115, 0.0755, 0.5171], ["O", "4c", 0.1286, 0.8598, 0.991], ["O", "4c", 0.1534, 0.4557, 0.965], ["O", "4c", 0.1536, 0.2642, 0.9901]], "relaxed_in": "r²SCAN+U (U = 1 eV on V)", "before_relaxation": {"source": "a calculated one from the Materials Project", "space_group": "Pbam", "cell": {"a": 9.586, "b": 12.713, "c": 3.117}, "sites": [["V", "2a", 0, 0, 0], ["V", "2d", 0, 0.5, 0.5], ["V", "4g", 0.2437, 0.3876, 0], ["V", "4h", 0.0041, 0.2208, 0.5], ["B", "4g", 0.225, 0.6403, 0], ["O", "4g", 0.1297, 0.1414, 0], ["O", "4g", 0.152, 0.7354, 0], ["O", "4g", 0.1529, 0.5449, 0], ["O", "4h", 0.1132, 0.9221, 0.5], ["O", "4h", 0.1156, 0.3607, 0.5]]}}, "values": {"formation_energy_eV_per_atom": -2.472, "energy_above_hull_meV_per_atom": 0, "band_gap_eV": 0.31, "gap_is_direct": false, "least_direct_gap_eV": 0.32, "density_g_per_cm3": 4.55, "volume_Å3_per_atom": 9.88, "magnetic_order": "antiferromagnetic", "kind_of_order_is_decided_in_this_method": true, "net_moment_μB_per_formula_unit": 0.0, "dimensions_of_bonding": 3, "is_polar": false, "nearest_neighbours_Å": {"B–O": 1.38, "V–O": 1.96}, "neighbours": {"V1": "6 O (4 at 2.08 and 2 at 2.14 Å) [VO₆ octahedron, angles 84 to 96°]", "V2 and V3": "6 O at 2.05 to 2.18 Å [VO₆ octahedron, angles 81 to 99°]", "V4": "6 O at 1.96 to 2.14 Å [VO₆ octahedron, angles 83 to 99°]", "B": "3 O at 1.38 Å", "O1": "4 V at 1.96 to 2.07 Å", "O2": "5 V at 2.06 to 2.11 Å", "O3, O4 and O5": "1 B at 1.38 Å and 3 V at 2.13 to 2.18 Å"}, "shortest_distances_of_other_pairs_Å": {"V–V": 2.81}, "lowest_mixture_of_other_formulas": [{"formula": "V2O(BO3)", "space_group": "P2_1/c", "share_of_atoms": 0.778, "formation_energy_eV_per_atom": -2.524, "structure_is_by_analogy": true}, {"formula": "VO", "space_group": "Pmmn", "share_of_atoms": 0.222, "formation_energy_eV_per_atom": -2.125, "structure_is_from": "the Materials Project"}], "energy_above_that_mixture_meV_per_atom": -36}, "notes_on_the_results": {"notes": ["The crystal's relaxation began in space group Pbam with 36 atoms in the primitive cell, and didn't keep that symmetry.", "Through its 6 O, each V shares edges with 6 to 8 V, and corners with 2 to 4 V (V–O–V 117 to 165°) and 2 to 4 B. Through its 3 O, B shares corners with 9 V.", "Another structure of this formula, one from the Materials Project in space group Pbam, is level with the crystal, and has nearly the same volume.", "Occupations of the d shells' natural orbitals, out of 1 for each spin, with U = 1 eV on V: V1, majority 0.98 × 2, 0.71, 0.19, 0.17 and minority 0.16, 0.15, 0.09, 0.06 × 2; V2, majority 0.97, 0.96, 0.93, 0.17, 0.14 and minority 0.15, 0.11, 0.05 × 2, 0.04; V4, majority 0.99 × 2, 0.31, 0.27, 0.19 and minority 0.21, 0.17, 0.11, 0.07 × 2; V3, majority 0.98, 0.97, 0.94, 0.17, 0.13 and minority 0.14, 0.11, 0.05 × 2, 0.04.", "The electrons with a U may settle in several states, and this is the lowest that a search found in this cell."]}, "run_times": {"relaxation_and_ground_state": ["The learned potential PET-OMat, first guess at the structure, which DFT may not use (36 atoms): 12 s on 4 vCPUs (AMD EPYC).", "r²SCAN+U single point, 82 runs: from 9 s (36 atoms, 84 k-points, light settings) to 2.5 min (72 atoms, 54 k-points, spin-polarised, light settings) on 16 vCPUs, summing to 56 min.", "r²SCAN+U single point, 4 runs (36 atoms, spin-polarised): from 33 s (24 k-points) to 2.1 min (240 k-points) on 4 vCPUs, summing to 4.9 min.", "r²SCAN+U search for the lowest filling of the orbitals, 3 runs (spin-polarised, light settings): from 2.3 min (72 atoms, 4 k-points) to 9.0 min (36 atoms, 10 k-points) on 4 vCPUs, summing to 16 min.", "r²SCAN+U relaxation, 8 runs (spin-polarised): from 44 s (36 atoms, 108 k-points, 6 steps) to 3.9 min (72 atoms, 48 k-points, 7 steps) on 16 vCPUs, summing to 20 min.", "r²SCAN+U single point with band energies, 2 runs (72 atoms, 48 k-points, spin-polarised): 76 s (bands at 11 k-points) and 3.9 min (bands at 55 k-points) on 16 vCPUs (AMD EPYC).", "Together these used 23 vCPU-hours."]}}